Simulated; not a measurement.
{"formula": "Cs5AgF", "space_group": "C2/c", "property": "Bader charges", "method": {"name": "r²SCAN, with Bader's analysis of the density", "program": "our DFT code", "known_error": "In our tests on over 100 crystals, our DFT code's and VASP's mean charges of an element differed by 0.01 e in the median, and by about 0.3 e at most, in perchlorates, where our DFT code's match a calculation with all the electrons."}, "notes": ["Sites are numbered by element in the order of the structure's list, and are given only where an element's atoms differ by 0.05 e or more.", "A Bader charge is not an oxidation state: in a salt it's usually smaller, and in an alloy it also counts how the atoms share the space.", "Our own script averages the atoms' charges, and gives any maximum of the density on a bond between two like atoms of a non-metal or metalloid to those atoms.", "The remaining notes are on the crystal's structure and ground state.", "r²SCAN can give a metal moments that are too large, or that the real one lacks, and can choose the wrong order."], "caution": "Some of these results are doubtful; see the notes after them.", "structure": {"cell": {"a": 13.994, "b": 13.411, "c": 13.953, "beta": 119.71}, "sites": [["Cs", "4e", 0, 0.6531, 0.25], ["Cs", "8f", 0.0946, 0.2624, 0.1571], ["Cs", "8f", 0.167, 0.0214, 0.4179], ["Ag", "4c", 0.25, 0.25, 0], ["F", "4e", 0, 0.1364, 0.25]], "relaxed_in": "r²SCAN", "starting_structure": "a calculated one from the Alexandria database"}, "values": {"mean_charges_e": null}, "ground_state": {"method": "r²SCAN", "program": "our DFT code", "energy_above_hull_meV_per_atom": 67, "magnetic_order": "ferromagnetic", "kind_of_order_is_decided_in_this_method": false}, "notes_on_the_results": {"notes": ["A run for this analysis departs from the ground state's: a moment differs by 0.51 μB. So one of the two isn't converged, or they are in different states. For that reason its figures, which follow, don't count as the crystal's values.", "Bader charges, in e, as each element's mean: Cs +0.38, Ag −1.01 and F −0.91.", "Where an element's atoms differ, their charges by site are: Cs1 +0.21, Cs2 +0.47 and Cs3 +0.39.", "The atoms' regions have mean volumes, in Å³, of: Cs 94.2, Ag 73.7 and F 22.1.", "The remaining notes are on the crystal's structure and ground state.", "The magnetic order is undecided, since a rougher run with opposed spins, which are slight within the atomic spheres, ended near or below parallel spins and wasn't followed up."]}, "run_times": {"this_property": ["Our DFT code, r²SCAN single point with Bader charges (14 atoms, 98 k-points, spin-polarised): 7.0 min on 16 vCPUs (Intel Xeon)."]}}